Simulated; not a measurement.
{"formula": "RbTlMnCl4", "space_group": "P2_1/m", "property": "relaxed structure and formation energy", "method": {"name": "r²SCAN+U+rVV10 (U = 1.7 eV on Mn)", "program": "our DFT code", "known_error": "On oxides and halides with a U in our tests, it missed measured formation enthalpies by 0.03 eV per atom and volumes by 2% on average. Its competing phases and elements may have used any of our builds. Put on one zero, their energies agreed within 0.13 meV per atom in nine of ten, but about one magnetic run in fifty ended in another state."}, "notes": ["A learned potential took the relaxation's first steps, and DFT finished it. No distortion of lower symmetry was looked for, except any that an order of spins or orbitals brings, so the crystal may be unstable against one.", "The values with spin–orbit coupling rest on a further run, with no atom moved and the spins started along c. All the others leave it out. In our tests on six compounds, our DFT code and VASP differed by 0.01 eV per atom on average in the coupling's effect on the formation energy.", "The hull is built from a list of measured and predicted phases of these elements, in the same method. Most of those were relaxed by a learned potential and then loosely by DFT, which in a few left the potential's cell as it was.", "The energies of the metals with a U, and of O₂, F₂ and Cl₂, each have a shift that is fitted to measured formation enthalpies.", "A label such as Cl1 counts that element's sites, in the structure's order.", "The formation energy is relative to bcc Rb, hcp Tl, Mn's fitted energy and Cl₂'s fitted energy.", "Our list of phases has no other structure of this formula, so none was compared.", "Its gap is called direct or indirect in the zone of the magnetic cell, which is twice as large as the crystal's primitive cell and folds its bands.", "In our tests on five chlorides and bromides, the gap in r²SCAN with a U was up to 1.5 eV too narrow.", "With spin–orbit coupling a gap in r²SCAN+U+rVV10 is usually too narrow, so it needn't be nearer the real one than the gap without.", "r²SCAN+U+rVV10 can choose the wrong magnetic order, or give one to a crystal that really has none."], "values": {"formation_energy_eV_per_atom": -1.653, "energy_above_hull_meV_per_atom": 59, "band_gap_eV": 4.39, "gap_is_direct": true, "least_direct_gap_eV": 4.39, "density_g_per_cm3": 3.9, "volume_Å3_per_atom": 29.6, "magnetic_order": "antiferromagnetic", "kind_of_order_is_decided_in_this_method": true, "net_moment_μB_per_formula_unit": 0.0, "formation_energy_with_spin_orbit_eV_per_atom": -1.626, "band_gap_with_spin_orbit_eV": 4.11, "dimensions_of_bonding": 3, "is_polar": false, "nearest_neighbours_Å": {"Mn–Cl": 2.33, "Tl–Cl": 3.12, "Rb–Cl": 3.21}, "neighbours": {"Rb": "9 Cl at 3.21 to 3.69 Å", "Tl": "8 Cl at 3.12 to 3.62 Å", "Mn": "4 Cl (1 at 2.33, 2 at 2.35 and 1 at 2.37 Å) [MnCl₄ tetrahedron, angles 100 to 114°]", "Cl1": "1 Mn at 2.33 Å, 3 Tl (1 at 3.12 and 2 at 3.62 Å) and 1 Rb at 3.21 Å", "Cl2": "1 Mn at 2.37 Å, 1 Tl at 3.36 Å and 4 Rb (1 at 3.38, 1 at 3.65 and 2 at 3.69 Å)", "Cl3": "1 Mn at 2.35 Å, 2 Tl at 3.23 and 3.35 Å and 2 Rb at 3.29 and 3.45 Å"}, "shortest_distances_of_other_pairs_Å": {"Rb–Mn": 3.75, "Tl–Mn": 3.85}, "lowest_mixture_of_other_formulas": [{"formula": "Rb4Mn3Cl10", "space_group": "I4/mmm", "share_of_atoms": 0.607, "formation_energy_eV_per_atom": -1.975, "structure_is_from": "Alexandria"}, {"formula": "TlCl", "space_group": "Pm-3m", "share_of_atoms": 0.214, "formation_energy_eV_per_atom": -1.158, "structure_is_from": "the Materials Project"}, {"formula": "TlMnCl3", "space_group": "Pnma", "share_of_atoms": 0.179, "formation_energy_eV_per_atom": -1.48, "structure_is_from": "the Materials Project"}], "energy_above_that_mixture_meV_per_atom": 59}, "structure": {"cell": {"a": 6.902, "b": 7.024, "c": 9.104, "beta": 110.13}, "sites": [["Rb", "2e", 0.1921, 0.25, 0.0327], ["Tl", "2e", 0.3015, 0.25, 0.5825], ["Mn", "2e", 0.7949, 0.25, 0.2284], ["Cl", "2e", 0.5628, 0.25, 0.3634], ["Cl", "2e", 0.6356, 0.25, 0.952], ["Cl", "4f", -0.0279, 0.4932, 0.7087]], "relaxed_in": "r²SCAN+U+rVV10 (U = 1.7 eV on Mn)", "before_relaxation": {"source": "a calculated one from the Alexandria database", "space_group": "P2_1/m", "cell": {"a": 7.387, "b": 7.262, "c": 9.089, "beta": 108.6}, "sites": [["Rb", "2e", 0.2104, 0.25, 0.0478], ["Tl", "2e", 0.2743, 0.25, 0.5669], ["Mn", "2e", 0.7737, 0.25, 0.2124], ["Cl", "2e", 0.5738, 0.25, 0.3668], ["Cl", "2e", 0.6113, 0.25, 0.944], ["Cl", "4f", 0.0098, 0.5016, 0.7272]]}}, "notes_on_the_results": {"notes": ["The lowest orders that were compared lie within 1 meV per magnetic atom of each other, so in this method the crystal would order only below about 10 K, if at all, unless other pairs of spins couple more strongly.", "Through its 8 Cl, Tl shares edges with 4 Tl and 3 Mn, and corners with 2 Tl and 2 Mn. Through its 4 Cl, Mn shares edges with 3 Tl, and corners with 2 Tl. That count leaves out Rb.", "Occupations of the d shells' natural orbitals, out of 1 for each spin, with U = 1.7 eV on Mn: Mn, majority 1.00 × 2, 0.99 × 3 and minority 0.09, 0.08 × 2, 0.04 × 2."]}, "run_times": {"relaxation_and_ground_state": ["The learned potential PET-OMat, first guess at the structure, which DFT may not use (14 atoms): 7 s on 4 vCPUs (Intel Xeon).", "Our DFT code, r²SCAN+U+rVV10 single point, 5 runs (14 atoms, 24 k-points, spin-polarised): from 14 s to 18 s (both of those: light settings) on 4 vCPUs, summing to 82 s.", "Our DFT code, r²SCAN+U+rVV10 single point, 15 runs (spin-polarised, light settings): from 7 s (28 atoms, 12 k-points) to 38 s (28 atoms, 36 k-points) on 16 vCPUs, summing to 3.3 min.", "Our DFT code, r²SCAN+U+rVV10 relaxation, 5 runs (spin-polarised): from 14 s (14 atoms, 24 k-points, 2 steps) to 31 s (28 atoms, 48 k-points, 2 steps) on 16 vCPUs, summing to 98 s.", "Our DFT code, r²SCAN+U+rVV10 single point with band energies, 3 runs (28 atoms, spin-polarised): from 24 s (12 k-points, bands at 12 k-points) to 90 s (48 k-points, bands at 78 k-points) on 16 vCPUs, summing to 2.6 min.", "Our DFT code, r²SCAN+U+rVV10+SOC single point with band energies, 2 runs (28 atoms, 12 k-points): 53 s (with a search for the band edges over many further k-points) and 55 s (bands at 12 k-points) on 16 vCPUs (AMD EPYC).", "Together these used 2.6 vCPU-hours."]}}